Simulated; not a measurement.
{"film": "amorphous In–Ga–Zn oxide (In:Ga:Zn = 1:1:2)", "defect": "two H in an oxygen vacancy", "series": "Pairs of H in oxygen vacancies in amorphous In–Ga–Zn oxide (In:Ga:Zn = 1:1:2), from site to site", "method": "Plane-wave PAW DFT in our DFT code, at the one k-point (¼, ¼, ¼) and at the film's own fixed lattice. r²SCAN found the structures, with the middle of a smooth cutoff at 330 eV in the searches and then at 540 eV. HSE06, DD-PBE0 and HISS are single points at those structures, at 510 eV. DD-PBE0 has 1/ε∞ = 0.28 of exact exchange, by the film's calculated ε∞, and HISS is a double range-separated hybrid. An even number of electrons was relaxed without spin, and then tested for a lower magnetic state in r²SCAN, but in the hybrids only at saddles with a narrow gap. \"HSE06, relaxed\" is no single point, but has each structure converged again in HSE06. At each charge DFT relaxed starting structures about the site, and for a full shell that stayed there a learned potential proposed more. The lowest form at the site was taken, which needn't be the lowest in the cell. Where hops were searched, it then settled, step by step, into any lower minimum that it reaches with its electrons kept, either over less than 0.2 eV or, if that minimum is no hop away, by a way no higher than its lowest hop. Values are for the settled form unless they say otherwise. At charge 0 only forms with both H on metals were searched, and others may lie lower. At +2, which was searched less widely, the pair is H₂, or one H on metal with a hydroxyl near it. A formation energy has the Fermi level at the conduction edge, counts O from ½O₂ and H from ½H₂ at rest, and has Kumagai and Oba's correction for a charge's images. A level (q/q′) is the Fermi level at which those charges tie. Levels are counted from the same method's conduction edge in the perfect cell, with its atoms at rest, so a negative one is in the gap and a positive one in the band. That edge is at Γ, from a 2×2×2 mesh. Electrons that spread over more than a quarter of the atoms are the band's, and give no value. Atoms' shares and charges, lengths and harmonic wavenumbers are r²SCAN's. A free energy adds the ideal gas and three modes for each atom that comes or goes, and no other change in the film's vibrations or edges. To see whether the glass itself had relaxed, each full shell's form was undone, with any missing O put back in the best of up to 25 holes. A form one hop away wasn't, and may include such a gain. It's the end of one of the lowest few hops, and others may end lower. In, Ga and Zn count as bonded to O within 2.65, 2.35 and 2.5 Å, and to H within 2.45, 2.2 and 2.25. A bond to O is broken or made if it passes that by 0.15 Å on both sides. Coordinates are in Å from the O, the vacant site, the H or the middle of two H.", "film's_making": "The film is modelled by 8 cubic, periodic and stoichiometric cells of 162 atoms, with no surface and no hydrogen of their own. A learned potential cooled each from a melt, at 30 K/ps from 1,900 to 700 K, at no pressure. Most compositions were cooled more slowly, but those like this one then tend to crystallise. r²SCAN relaxed the cells to zero pressure, though a cube keeps a shear stress of about 1 GPa, and aged them: it put a vacancy (neutral, and +2) or a proton at each O, or a hydride beside each metal atom, relaxed, undid that and relaxed again, and kept any form that was over 0.04 eV lower with no O–O or metal–metal bond. A wider search can still find lower ones. A sputtered or ALD film isn't made so, and its structure may differ.", "known_errors": "At 34 sites r²SCAN's search was repeated with twice the effort and another seed. Of their 60 forms, 49 kept their energy within 0.05 eV. Seven came out lower, by up to 0.4 eV (about 30% of r²SCAN's gap), and four higher, by up to 0.75. Forms in five compositions were relaxed again in cells eight times as large, in r²SCAN at the lower cutoff and with no new search. Some bare vacancies then gave their electrons to the band, and fell by 0.4 to 1.5 eV (30% of r²SCAN's gap or more), so the small cell can hold forms that a film wouldn't. They were all three neutral ones whose filled level lay within 0.3 eV of the conduction edge, three of 13 from there to 0.7, and seven of nine at +1 within 0.6, but none of 13 deeper forms. With electrons kept at the defect, 39 levels moved by 0.05 eV (root mean square; 4% of that gap), and 81 formation energies by 0.06, but 20 others, in which more than five atoms move over 0.5 Å, by 0.18 (15%). At the same structures, 16 r²SCAN levels differed in VASP by 0.04 eV, and 40 formation energies by 0.07 (root mean squares; 3 and 5% of the gap). From each method's conduction edge, 29 levels lay on average 0.57 eV higher in r²SCAN than in the RPA with G₀W₀'s edge, and 0.40 higher in HSE06 (19 and 14% of G₀W₀'s gap). DD-PBE0's and HISS's differed from the RPA's by 2 and 5% of it (root mean squares), though their gaps are 17% wider.", "lab_check": "We found no measured thermodynamic level or formation energy of this defect in an amorphous film, so those and their trends with composition are unchecked. HSE06's gap of amorphous InGaZnO₄ is 21% under measured ones, and DD-PBE0's and HISS's are 8 to 9% over.", "cell": {"atoms": "In18 Ga18 Zn36 O90", "side_Å": 12.79, "film's_density_g/cm³": 5.67}, "site": "cell 2, site 126 (In3Zn), an O that was chosen at random, apart from its cell's others", "that_O_in_the_perfect_film": {"its_metals_(and_how_many_O_each_has)": "Zn at 1.97 Å (4 O), In at 2.12 Å (5 O), In at 2.17 Å (6 O), In at 2.30 Å (5 O)", "Bader_charge_e": -1.28, "electron's_potential_energy_over_the_mean_at_O_eV": -0.23, "atoms_within_3.5_Å_xyz": "O 0.00 0.00 0.00; Zn 1.40 -0.54 1.27; In 0.82 -1.02 -1.67; In -2.01 -0.49 0.66; In -0.55 1.77 -1.36; O -0.62 0.15 -2.70; O -2.12 1.79 -0.08; O 0.23 -2.83 -0.73; O 0.72 0.15 2.88; O -2.42 -1.59 -1.14; O 3.13 -0.30 0.53; O 2.25 0.34 -2.31; O 1.31 2.77 -1.18; O 1.40 -2.60 1.88"}, "cell's_gap_eV": {"r²SCAN": 1.35, "HSE06": 2.46, "DD-PBE0": 3.45, "HISS": 3.37, "HSE06, relaxed": 2.51}, "calculated_static_permittivity_in_the_correction": 11.5, "charges": [{"charge": "+2", "starting_structures": "31, of which 2 went to another place or bonding", "hydrogen_is": "one H on metal and a hydroxyl", "hydrogen": [{"nearest_O_Å": 2.634, "its_metals": "Zn at 1.72 Å (3 O), In at 2.06 Å (4 O), In at 2.28 Å (5 O)", "other_H_Å": 3.401, "Bader_charge_e": -0.46}, {"nearest_O_Å": 0.975, "next_O_Å": 2.0, "between_those_O_Å": 2.92, "nearest_O's_metals": "Zn at 2.09 Å (4 O), In at 2.32 Å (5 O)", "other_H_Å": 3.401, "Bader_charge_e": 0.56}], "from_the_chosen_site_Å": 1.96, "film's_change": {"furthest_move": "Zn by 0.99 Å", "move_over_0.5_Å": "2 Zn and 1 In", "bonds_broken": "2 Zn–O", "bonds_made": "2 Zn–O"}, "atoms_within_3.5_Å_xyz": "H 0.69 1.43 -0.62; H -0.69 -1.43 0.62; O -1.34 -0.77 0.95; In -1.54 1.24 -0.19; O 0.84 -1.06 -1.48; Zn 1.98 1.06 0.45; O 2.03 -0.92 1.12; O -1.79 0.13 -1.96; Ga 1.51 -2.20 -0.16; In 0.75 -0.42 2.77; In 1.50 0.77 -2.39; In -0.93 -1.85 -2.21; O 1.36 1.82 2.06; O 0.15 -3.24 0.48; O -2.04 2.12 1.65", "H's_wavenumbers_cm⁻¹": [3549, 1250, 886, 874, 712, 599], "formation_energy_eV": {"r²SCAN": 3.02, "HSE06": 3.28, "DD-PBE0": 4.13, "HISS": 4.2, "HSE06, relaxed": 3.33}, "of_which_the_images'_correction_in_r²SCAN_eV": 0.48, "to_add_for_a_free_energy_eV": {"for its H, against 0.05 bar of H₂": {"100 °C": 0.72}, "note": "Those two gases can't be in equilibrium together. In H₂, water sets a far lower potential for O, which wasn't calculated."}}, {"charge": "+1", "starting_structures": "2, of which 1 trapped their charge elsewhere in the film and 1 gave electrons to the conduction band", "no_form": "r²SCAN found none here, and the hybrids weren't tried."}, {"charge": "0", "starting_structures": "39", "hydrogen_is": "two H on metals", "hydrogen": [{"nearest_O_Å": 2.341, "its_metals": "In at 1.73 Å (4 O), Zn at 2.00 Å (4 O)", "other_H_Å": 2.658, "Bader_charge_e": -0.35}, {"nearest_O_Å": 2.589, "its_metals": "Zn at 1.69 Å (3 O), In at 1.80 Å (4 O)", "other_H_Å": 2.658, "Bader_charge_e": -0.41}], "from_the_chosen_site_Å": 0.95, "film's_change": {"furthest_move": "O by 1.96 Å", "move_over_0.5_Å": "13 O, 4 Zn and 3 In", "bonds_broken": "4 In–O and 9 Zn–O", "bonds_made": "4 In–O and 7 Zn–O"}, "atoms_within_3.5_Å_xyz": "H -0.91 0.96 0.12; H 0.91 -0.96 -0.12; In -1.16 1.10 -1.59; O -0.34 -1.33 2.11; In 0.63 -1.81 -1.68; Zn 1.29 -1.84 1.27; O 1.10 1.96 -1.45; O -0.91 -0.80 -2.59; O -2.53 0.31 1.68; In -2.29 -1.79 1.16; Zn -1.98 2.26 1.21; O 2.09 -0.49 -2.50; Ga 0.70 3.35 -0.26", "H's_wavenumbers_cm⁻¹": [1720, 1671, 1025, 687, 640, 562], "formation_energy_eV": {"r²SCAN": 3.55, "HSE06": 3.22, "DD-PBE0": 3.17, "HISS": 3.09, "HSE06, relaxed": 3.22}, "to_add_for_a_free_energy_eV": {"note": "Those two gases can't be in equilibrium together. In H₂, water sets a far lower potential for O, which wasn't calculated."}}], "level_(+2/0)_from_the_conduction_edge_eV": {"r²SCAN": 0.26, "HSE06": -0.03, "DD-PBE0": -0.48, "HISS": -0.56, "HSE06, relaxed": -0.05}, "stable_charge_at_the_conduction_edge,_before_any_hop": {"r²SCAN": "+2", "HSE06": "0", "DD-PBE0": "0", "HISS": "0", "HSE06, relaxed": "0"}, "those_methods_agree_on_it": false, "formation_energy_of_this_site's_vacancy_with_no_H,_before_any_settling_elsewhere,_by_charge_eV": {"+2": {"r²SCAN": 2.92, "HSE06": 3.23, "DD-PBE0": 4.14, "HISS": 4.36, "HSE06, relaxed": 3.28}, "0": {"r²SCAN": 3.55, "HSE06": 3.39, "DD-PBE0": 3.49, "HISS": 3.94, "HSE06, relaxed": 3.39}}, "energy_of_filling_it_from_H₂,_for_each_H,_with_electrons_at_the_conduction_edge_eV": {"from charge 0 to 0": {"r²SCAN": 0.0, "HSE06": -0.09, "DD-PBE0": -0.16, "HISS": -0.42, "HSE06, relaxed": -0.08}, "from charge +2 to 0": {"r²SCAN": 0.31, "HSE06": 0.0, "DD-PBE0": -0.48, "HISS": -0.63, "HSE06, relaxed": -0.03}}, "notes": ["At charge 0, the film doesn't go back once the defect is undone, but in r²SCAN stays 0.68 eV over where it began."], "note_on_the_runs": "A run of rough relaxations has up to four, with the time of all and the steps of the longest.", "run_times": ["rough r²SCAN relaxations of a search, in our DFT code, 36 runs (162 to 163 atoms): 45 to 619 s each on 8 vCPUs (AMD EPYC, Intel Xeon).", "relaxations with a learned potential, and not DFT, 2 runs (163 atoms): 6 s each on one shared H100.", "r²SCAN relaxation and single point, in our DFT code, 4 runs (162 to 163 atoms): 222 to 234 s each on 8 vCPUs (AMD EPYC).", "single points in HSE06, DD-PBE0, HISS, with the search for lower states, in our DFT code, 3 runs (162 to 163 atoms): 46 to 49 s each on one H200.", "HSE06 relaxation and single point, in our DFT code, 3 runs (162 to 163 atoms): 19 to 22 s each on one H200.", "r²SCAN force constants by finite differences, in our DFT code, 3 runs (162 to 163 atoms): 193 to 601 s each on 8 vCPUs (AMD EPYC).", "the molecule O₂ in each method, in our DFT code (2 atoms): 54 s on one H200.", "the molecule H₂ in each method, in our DFT code (2 atoms): 43 s on one H200.", "single points in r²SCAN, HSE06, DD-PBE0, HISS, with the search for lower states, in our DFT code (162 atoms): 120 s on one H200.", "single points in HSE06, with the search for lower states, in our DFT code (162 atoms): 39 s on one H200."]}